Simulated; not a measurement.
{"formula": "SiAsTe3", "space_group": "R-3", "property": "point defect", "of": {"defect": "O on Te's site"}, "method": {"name": "HSE06 supercell at one k-point, with the atoms held where r²SCAN+rVV10 left them after a search in PBEsol, and corrected for its size", "program": "VASP 6.6.1, with our DFT code for the band gap and the permittivities, and pydefect 0.10.1 for the correction", "known_error": "This sort of defect wasn't checked systematically, but donors' levels deeper than 0.1 eV were 0.3 eV from measured ones on average, and anion vacancies' 0.5 eV."}, "notes": ["Charges from +2 to −2 were calculated, in a supercell of 50 atoms whose images lie 10.7 Å apart. There, at one mean-value k-point, away from Γ, VASP relaxed 18 defect structures with PBEsol, and then, with r²SCAN+rVV10, the best at each charge that the defect held. A relaxation stops, often at its first step in the second functional, once it is predicted to gain under 4 meV more in the first or 8 meV in the second, and that gain is counted. One that runs out of steps may have up to 50 meV left. The size correction (after Kumagai and Oba) uses a static permittivity of 12 to 66 by axis.", "An electron that might trap itself beside it wasn't sought. Only the nearest neighbours are listed, so longer bonds may be left out.", "The remaining notes are on the crystal's structure and ground state.", "Without spin–orbit coupling, a narrow gap in r²SCAN+rVV10 of a compound of Sb, Te, Hg or Tl can be too wide as well as too narrow.", "With spin–orbit coupling a gap in r²SCAN+rVV10 is usually too narrow, so it needn't be nearer the real one than the gap without."], "caution": "Some of these results are doubtful; see the notes after them.", "values": {"host_band_gap_eV": 1.03, "stable_charges": null, "transition_levels": [{"charges": "0/-2", "above_valence_band_eV": null, "below_conduction_band_eV": null}]}, "structure": {"cell": {"a": 6.964, "c": 21.235}, "sites": [["Si", "6c", 0, 0, 0.0537], ["As", "6c", 0, 0, 0.3317], ["Te", "18f", 0.0026, 0.3488, 0.9127]], "relaxed_in": "r²SCAN+rVV10", "starting_structure": "a guess, made by putting other elements into another crystal's structure, and relaxing or resizing it with learned potentials"}, "ground_state": {"method": "r²SCAN+rVV10", "program": "our DFT code", "energy_above_hull_meV_per_atom": 2, "magnetic_order": "none"}, "notes_on_the_results": {"notes": ["VASP then ran HSE06 on two of the defect's structures and on the perfect cell, with the atoms held. Those are the states that were stable in r²SCAN or might become so, and the hybrid hasn't tested any other charge. The valence-band top is the perfect cell's highest level, moved by r²SCAN's step from its k-point to the true top, and the gap of 1.0 eV is HSE06's by our DFT code. These values leave out spin–orbit coupling, which narrows the ground state's gap by 0.11 eV.", "As the Fermi level rises through the gap, the defect's charge seems to go from 0 to −2. (0/−2) isn't settled: at a charge of −1, its hole might trap itself in so polar a crystal, and no distortion that would trap it was calculated. Whatever that state's energy, the charges 0 and −2 cross 0.81 eV above the valence-band top and 0.22 eV below the conduction-band bottom. The charge of 0 may not be stable at all, since the state at a charge of −1 may lie lower. No positive state was found to be stable in the gap.", "Counting from the valence-band top, the study from r²SCAN+rVV10's energies, in the same gap, has (0/−2) unsettled at 0.76 eV.", "At a charge of 0, it has 1 Si at 1.64 Å and 1 As at 2.00 Å, where Te had 1 Si at 2.52 Å and 2 As at 2.90 to 2.97 Å (of which 1 As is now 3.42 Å away), and lies 1.0 Å off the site. At a charge of −2, it has 1 Si at 1.66 Å and 1 As at 1.88 Å, where Te had 1 Si at 2.52 Å and 2 As at 2.90 to 2.97 Å (of which 1 As is now 3.25 Å away), and lies 0.9 Å off the site, and one Si atom has moved 1.2 Å towards the defect's site."]}, "run_times": {"this_property": ["Our DFT code, r²SCAN single point, 2 runs (10 atoms): 8 s (50 k-points) and 16 s (162 k-points) on 4 vCPUs (AMD EPYC).", "Our DFT code, r²SCAN single point with band energies, 2 runs (10 atoms, 98 k-points): 9 s (bands at 89 k-points) and 10 s (bands at 67 k-points) on 16 vCPUs (AMD EPYC).", "Our DFT code, r²SCAN single point with band energies, 3 runs (10 atoms): from 6 s (81 k-points, bands at 4 k-points) to 18 s (98 k-points, bands at 45 k-points) on 4 vCPUs (AMD EPYC), summing to 37 s.", "Our DFT code, HSE06 single point with band energies (10 atoms, 4×4×4 k-mesh, bands at 2 k-points): 3.4 min on 16 vCPUs (Intel Xeon).", "Our DFT code, r²SCAN DFPT Γ-point phonons, permittivity and Born charges with their ground state (10 atoms, 98 k-points, further k-points of its own for the field's response): 1.9 min on 16 vCPUs (AMD EPYC).", "pydefect, finite-size charge corrections, 18 runs: 2 to 4 s each on 4 vCPUs, summing to 56 s.", "Its runs, timed or not, include those on the perfect crystal, and the semilocal search for the defect's structures."]}}